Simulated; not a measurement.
{"molecule": "Co(CO)2(NO)(N2)", "what": "How dicarbonyl(dinitrogen)(nitrosyl)cobalt ionises, takes up an electron and breaks into ions, in the gas", "formula": "C2CoN3O3", "ligands": {"CO": "carbonyl", "NO": "nitrosyl", "N2": "dinitrogen"}, "about": "Each species is calculated as one molecule in vacuum, in its lowest form found. Molecules are chosen to fill series, and some have never been made.", "series": ["The ions of Co(CO)2(NO)L (L neutral), in the gas", "Ions by the loss of CO from Co(CO)2(NO)L (L neutral), in the gas", "Ions by the loss of NO from Co(CO)2(NO)L (L neutral), in the gas", "Ions by the loss of L from Co(CO)2(NO)L (L neutral), in the gas"], "method": {"program": "PySCF 2.15.1, with density fitting. Our own code converges most of its orbitals, by direct minimisation, moves the atoms, and does some of its sums in a faster order.", "structures": "Relaxed in ωB97X-D3(BJ) and def2-TZVP (def2-SVP on C and H past 12 atoms), with core potentials beyond Kr, and with diffuse s and p functions for an anion. Differences of its forces gave the harmonic vibrations. Hirshfeld's charges and spins rest on spherical, spin-restricted Hartree–Fock atoms in their ground configurations, with fractional fillings.", "search": "A neutral's shapes, conformers and spins were searched with the learned potential OrbMol-v2, and then with DFT. Each ion was relaxed in its likely spins, first in def2-SVP, from the neutral's structure, from forms that the potential proposed and, with up to 8 atoms, from stretched and bent ones. It's the lowest form that any start reached, even if its bonds changed. Other isomers weren't searched for, and may lie lower. For Co(CO)2(NO)(N2)⁻, a low form with other bonds that the search had passed over was then tried in ωB97M-V. Whatever its spin, such a further form is given only if, with the shared terms, it's over 0.05 eV below the first in ωB97M-V, and below it in another functional too.", "energies": "Differences of single points on those structures, with all electrons and scalar relativity (X2C), in x2c-TZVPPall with diffuse s, p and d functions (on H, x2c-TZVPall with a diffuse s). Each electronic state is the lowest found in ωB97X-D3(BJ), and the other methods start from it. Open shells are unrestricted, and so is a singlet where that was found to lower it. The main method is ωB97M-V, whose VV10 term is added after convergence, and B2GP-PLYP is a double hybrid. Each species has the spin that is lowest in ωB97M-V, unless all three other functionals put another lower. PBE0, and r²SCAN more so, tend to spread a hole or an extra electron too widely, which makes such ions too stable. An anion counts only if it holds its electron, in ωB97M-V and at its own structure, since the energy of one that doesn't depends on the basis.", "shared_terms": "Every method's value includes the same spin–orbit shift, from two-component X2C with Boettger's screening, in a split-valence basis, with 30% exact and 70% non-collinear Slater exchange, whose spin part is scaled where a transition metal's spin would otherwise change. In tests that scaling itself lowered a state by up to 0.14 eV (2% of an ionisation energy), and which states had it isn't recorded. The shift can also miss much of a degenerate level's lowering, which matters most in small radicals of heavy metals. Adiabatic values and thresholds are for 0 K, with the same unscaled zero-point energies. Vertical ones have none. An affinity is positive where the anion lies below the neutral.", "neutrals_whose_search_was_refined_in_PBE0-D3(BJ)_in_dft": ["Co(CO)2(NO)(N2)", "Co(CO)(NO)(N2)", "CO", "NO", "Co(CO)2(NO)", "N2"]}, "checks_against_measurements": ["On 24 measured vertical ionisation energies of transition metals' compounds (d⁰ and d¹⁰ halides and oxides, metallocenes and two carbonyls), ωB97M-V is off by a mean of 0.22 eV (2.3%), which passes the limit of 5% that was set beforehand, as do its trends. Its mean signed error is -0.7%, and its largest is 0.64 eV. Its differences between related molecules are 32% off, and 27 of the 30 that are clearly not zero have the right sign. The other methods' mean errors are PBE0-D3(BJ) 3.5% on 24, r²SCAN-D4 4.2% on 24, B2GP-PLYP-D3(BJ) 4.2% on 24, CCSD(T) 1.6% on 16.", "On 23 measured adiabatic ionisation energies of transition metals' compounds (small oxides, carbonyls, Cp compounds and three monofluorides), ωB97M-V is off by a mean of 0.22 eV (2.9%), which passes the limit of 5% that was set beforehand, as do its trends. It had no case like this one, so this counts as unchecked.", "On 36 measured adiabatic electron affinities of transition metals' compounds (mostly oxides and carbonyls, with only two halides), ωB97M-V is off by a mean of 0.20 eV (9.8%), which passes the limit of 12% that was set beforehand, as do its trends. It had no case like this one, so this counts as unchecked.", "On 14 measured vertical detachment energies (two thirds of them of metal halides' closed-shell anions), ωB97M-V is off by a mean of 0.13 eV (2.7%), but that is too few to judge. It gave no value for 1 more. Its mean signed error is -2.0%, and its largest is 0.22 eV. Its differences between related molecules are 17% off, and 5 of the 5 that are clearly not zero have the right sign. The other methods' mean errors are PBE0-D3(BJ) 11.1% on 14, r²SCAN-D4 15.0% on 14, B2GP-PLYP-D3(BJ) 5.4% on 14, CCSD(T) 1.2% on 14.", "On 16 measured thresholds of dissociative ionisation (of halomethanes, three hydrides and three carbonyls), ωB97M-V is off by a mean of 0.25 eV (2.1%), which passes the limit of 3% that was set beforehand, as do its trends. It had no case like this one, so this counts as unchecked.", "Vertical affinities and the other thresholds have no check of their own."], "check_of_the_search": "120 of these molecules, of up to 25 atoms, were drawn at random and calculated again from other starts, with twice the search. Of 63 main-group ones, 59 kept their ionisation energies and adiabatic affinity within 0.05 eV (about 0.5% of an ionisation energy), and in 1 a value changed by over 0.2 eV or only one search found the ion. Of 57 with a transition metal, 54 kept their ionisation energies and adiabatic affinity within 0.05 eV (about 0.5% of an ionisation energy), and in none a value changed by over 0.2 eV or only one search found the ion.", "check_in_a_second_code": "Psi4 1.11 repeated ωB97M-V's single points for 56 small molecules drawn at random, from its own first guess and with no search for the electronic state. Of 99 adiabatic ionisation energies and affinities, 88 agree within 0.02 eV (about 0.2% of an ionisation energy, or 1% of an affinity), and 9 differ by over 0.1 eV. In 8 of those Psi4's total energies are the higher, as they would be if it stopped in a higher state. The median difference is 0.3 meV. ", "doubts": ["Some of these results are doubtful; see the notes after them."], "ionisation": {"vertical_ionisation_energy": {"eV": {"ωB97M-V": 7.85, "PBE0-D3(BJ)": 8.07, "r²SCAN-D4": 8.39, "B2GP-PLYP-D3(BJ)": 7.73}, "agreement": "They agree on its sign, and span 0.66 eV (8% of ωB97M-V's).", "of_which_eV": {"spin–orbit": 0.0}}, "adiabatic_ionisation_energy": {"eV": {"ωB97M-V": 7.28, "PBE0-D3(BJ)": 7.64, "r²SCAN-D4": 8.32, "B2GP-PLYP-D3(BJ)": 7.42}, "agreement": "They agree on its sign, and span 1.04 eV (14% of ωB97M-V's).", "of_which_eV": {"zero-point": -0.04, "spin–orbit": 0.0}}, "the_ion's_relaxation_from_the_neutral's_structure_in_ωB97M-V_eV": -0.53, "the_orbital_that_is_emptied_in_ωB97M-V": {"percent_on": {"Co 3d": 42, "N 2p": 28, "O 2p": 22}, "rms_radius_Å": 1.6, "note": "One of the two states is a broken-symmetry singlet, which can make this orbital too local.", "without_that_electron_it_is_a": "doublet"}}, "attachment": {"vertical_electron_affinity": {"eV": {"ωB97M-V": 0.37, "PBE0-D3(BJ)": 0.63, "r²SCAN-D4": 0.83, "B2GP-PLYP-D3(BJ)": 0.06}, "agreement": "They agree on its sign, and span 0.77 eV (208% of ωB97M-V's).", "of_which_eV": {"spin–orbit": 0.0}}, "adiabatic_electron_affinity": {"the_ion_is": "loosely held pieces", "eV": {"ωB97M-V": 1.17, "PBE0-D3(BJ)": 1.27, "r²SCAN-D4": 1.29, "B2GP-PLYP-D3(BJ)": 1.05}, "agreement": "They agree on its sign, and span 0.24 eV (21% of ωB97M-V's).", "of_which_eV": {"zero-point": 0.06, "spin–orbit": 0.0}}, "anion's_vertical_detachment_energy": {"the_ion_is": "loosely held pieces", "eV": {"ωB97M-V": 2.01, "PBE0-D3(BJ)": 2.13, "r²SCAN-D4": 2.29, "B2GP-PLYP-D3(BJ)": 1.87}, "agreement": "They agree on its sign, and span 0.42 eV (21% of ωB97M-V's).", "of_which_eV": {"spin–orbit": 0.0}}, "the_ion's_relaxation_from_the_neutral's_structure_in_ωB97M-V_eV": -0.75, "the_extra_electron's_orbital_in_the_relaxed_anion_in_ωB97M-V": {"percent_on": {"Co 3d": 88, "Co 4s": 11}, "rms_radius_Å": 1.0, "note": "One of the two states is a broken-symmetry singlet, which can make this orbital too local.", "without_that_electron_it_is_a": "singlet"}, "notes": ["Co(CO)2(NO)(N2)⁻ has 1 stretched or broken Co–N bond (4.00 Å). Without the long bond, its pieces are C2CoNO3 (Hirshfeld charge -0.98) and N2 (Hirshfeld charge -0.01).", "A spectrum is unlikely to show the adiabatic value, since that form is so unlike the neutral, and a barrier may lie between them."]}, "breaking": {"a_threshold_is": "The least energy that an electron has to bring, for two parts at rest in their lowest forms. An ion can appear later than that, since no barrier or rate of breaking is calculated, and attachment happens only at the molecule's resonances, which aren't calculated either. A negative threshold means that the step gives out energy. To break a bond into neutrals or an ion pair, an electron usually has to excite the molecule first, which can take several eV more than the energy given. Only the breaks that are listed were calculated, and another, such as one within a ligand or the loss of H2 or HX, may need less.", "breaks": [{"parts": [{"species": "Co(CO)(NO)(N2)", "name": "carbonyl(dinitrogen)(nitrosyl)cobalt", "spins": {"Co(CO)(NO)(N2)": "singlet", "Co(CO)(NO)(N2)⁺": "doublet", "Co(CO)(NO)(N2)⁻": "doublet"}, "in_ωB97M-V_eV": {"adiabatic ionisation energy": 7.03, "adiabatic electron affinity": 1.2}}, {"species": "CO", "name": "carbon monoxide", "spins": {"CO": "singlet", "CO⁺": "doublet"}, "in_ωB97M-V_eV": {"adiabatic ionisation energy": 14.21}, "notes": ["No form of CO⁻ was found that holds its electron and lies less than 1 eV above CO, in ωB97X-D3(BJ) and without zero-point energy."]}], "thresholds": [{"bond dissociation energy at 0 K": "Co(CO)2(NO)(N2) → Co(CO)(NO)(N2) + CO", "eV": {"ωB97M-V": 1.16, "PBE0-D3(BJ)": 1.37, "r²SCAN-D4": 1.75, "B2GP-PLYP-D3(BJ)": 1.47}, "agreement": "They agree on its sign, and span 0.59 eV (51% of ωB97M-V's).", "of_which_eV": {"zero-point": -0.09, "spin–orbit": 0.0}}, {"dissociative ionisation": "e⁻ + Co(CO)2(NO)(N2) → Co(CO)(NO)(N2)⁺ + CO + 2 e⁻", "eV": {"ωB97M-V": 8.19, "PBE0-D3(BJ)": 8.7, "r²SCAN-D4": 9.56, "B2GP-PLYP-D3(BJ)": 8.52}, "agreement": "They agree on its sign, and span 1.37 eV (17% of ωB97M-V's).", "of_which_eV": {"zero-point": -0.1, "spin–orbit": 0.0}, "dissociation_energy_of_Co(CO)2(NO)(N2)⁺_into_these_in_ωB97M-V_eV": 0.91}, {"dissociative ionisation": "e⁻ + Co(CO)2(NO)(N2) → Co(CO)(NO)(N2) + CO⁺ + 2 e⁻", "eV": {"ωB97M-V": 15.37, "PBE0-D3(BJ)": 15.35, "r²SCAN-D4": 15.58, "B2GP-PLYP-D3(BJ)": 15.49}, "agreement": "They agree on its sign, and span 0.23 eV (1% of ωB97M-V's).", "of_which_eV": {"zero-point": -0.09, "spin–orbit": 0.0}, "dissociation_energy_of_Co(CO)2(NO)(N2)⁺_into_these_in_ωB97M-V_eV": 8.09}, {"dissociative attachment": "e⁻ + Co(CO)2(NO)(N2) → Co(CO)(NO)(N2)⁻ + CO", "eV": {"ωB97M-V": -0.04, "PBE0-D3(BJ)": -0.12, "r²SCAN-D4": -0.13, "B2GP-PLYP-D3(BJ)": 0.89}, "agreement": "They disagree on its sign, and span 1.02 eV.", "of_which_eV": {"zero-point": -0.1, "spin–orbit": 0.0}, "dissociation_energy_of_Co(CO)2(NO)(N2)⁻_into_these_in_ωB97M-V_eV": 1.13}, {"ion pair": "e⁻ + Co(CO)2(NO)(N2) → Co(CO)(NO)(N2)⁻ + CO⁺ + e⁻", "eV": {"ωB97M-V": 14.17, "PBE0-D3(BJ)": 13.85, "r²SCAN-D4": 13.71, "B2GP-PLYP-D3(BJ)": 14.92}, "agreement": "They agree on its sign, and span 1.21 eV (9% of ωB97M-V's).", "of_which_eV": {"zero-point": -0.1, "spin–orbit": 0.0}}]}, {"parts": [{"species": "Co(CO)2(N2)", "name": "dicarbonyl(dinitrogen)cobalt", "spins": {"Co(CO)2(N2)": "doublet", "Co(CO)2(N2)⁺": "triplet", "Co(CO)2(N2)⁻": "singlet"}, "in_ωB97M-V_eV": {"adiabatic ionisation energy": 6.5, "adiabatic electron affinity": 1.03}}, {"species": "NO", "name": "nitric oxide", "spins": {"NO": "doublet", "NO⁺": "singlet", "NO⁻": "triplet"}, "in_ωB97M-V_eV": {"adiabatic ionisation energy": 9.35, "adiabatic electron affinity": 0.11}}], "thresholds": [{"bond dissociation energy at 0 K": "Co(CO)2(NO)(N2) → Co(CO)2(N2) + NO", "eV": {"ωB97M-V": 1.64, "PBE0-D3(BJ)": 1.8, "r²SCAN-D4": 2.39, "B2GP-PLYP-D3(BJ)": 1.88}, "agreement": "They agree on its sign, and span 0.75 eV (46% of ωB97M-V's).", "of_which_eV": {"zero-point": -0.08, "spin–orbit": -0.01}}, {"dissociative ionisation": "e⁻ + Co(CO)2(NO)(N2) → Co(CO)2(N2)⁺ + NO + 2 e⁻", "eV": {"ωB97M-V": 8.14, "PBE0-D3(BJ)": 8.69, "r²SCAN-D4": 9.92, "B2GP-PLYP-D3(BJ)": 8.4}, "agreement": "They agree on its sign, and span 1.78 eV (22% of ωB97M-V's).", "of_which_eV": {"zero-point": -0.1, "spin–orbit": -0.01}, "dissociation_energy_of_Co(CO)2(NO)(N2)⁺_into_these_in_ωB97M-V_eV": 0.86}, {"dissociative ionisation": "e⁻ + Co(CO)2(NO)(N2) → Co(CO)2(N2) + NO⁺ + 2 e⁻", "eV": {"ωB97M-V": 10.99, "PBE0-D3(BJ)": 11.37, "r²SCAN-D4": 11.98, "B2GP-PLYP-D3(BJ)": 11.22}, "agreement": "They agree on its sign, and span 0.99 eV (9% of ωB97M-V's).", "of_which_eV": {"zero-point": -0.05, "spin–orbit": 0.0}, "dissociation_energy_of_Co(CO)2(NO)(N2)⁺_into_these_in_ωB97M-V_eV": 3.71}, {"dissociative attachment": "e⁻ + Co(CO)2(NO)(N2) → Co(CO)2(N2)⁻ + NO", "eV": {"ωB97M-V": 0.61, "PBE0-D3(BJ)": 0.45, "r²SCAN-D4": 0.42, "B2GP-PLYP-D3(BJ)": -3.06}, "agreement": "They disagree on its sign, and span 3.67 eV (602% of ωB97M-V's).", "of_which_eV": {"zero-point": -0.08, "spin–orbit": 0.0}, "dissociation_energy_of_Co(CO)2(NO)(N2)⁻_into_these_in_ωB97M-V_eV": 1.79}, {"dissociative attachment": "e⁻ + Co(CO)2(NO)(N2) → Co(CO)2(N2) + NO⁻", "eV": {"ωB97M-V": 1.53, "PBE0-D3(BJ)": 1.6, "r²SCAN-D4": 2.1, "B2GP-PLYP-D3(BJ)": 1.82}, "agreement": "They agree on its sign, and span 0.57 eV (37% of ωB97M-V's).", "of_which_eV": {"zero-point": -0.12, "spin–orbit": 0.0}, "dissociation_energy_of_Co(CO)2(NO)(N2)⁻_into_these_in_ωB97M-V_eV": 2.71}, {"ion pair": "e⁻ + Co(CO)2(NO)(N2) → Co(CO)2(N2)⁺ + NO⁻ + e⁻", "eV": {"ωB97M-V": 8.03, "PBE0-D3(BJ)": 8.49, "r²SCAN-D4": 9.62, "B2GP-PLYP-D3(BJ)": 8.34}, "agreement": "They agree on its sign, and span 1.59 eV (20% of ωB97M-V's).", "of_which_eV": {"zero-point": -0.14, "spin–orbit": 0.0}}]}, {"parts": [{"species": "Co(CO)2(NO)", "name": "dicarbonyl(nitrosyl)cobalt", "spins": {"Co(CO)2(NO)": "singlet", "Co(CO)2(NO)⁺": "doublet", "Co(CO)2(NO)⁻": "doublet"}, "in_ωB97M-V_eV": {"adiabatic ionisation energy": 7.26, "adiabatic electron affinity": 1.56}}, {"species": "N2", "name": "nitrogen", "spins": {"N2": "singlet", "N2⁺": "doublet"}, "in_ωB97M-V_eV": {"adiabatic ionisation energy": 15.95}, "notes": ["No form of N2⁻ was found that holds its electron and lies less than 1 eV above N2, in ωB97X-D3(BJ) and without zero-point energy."]}], "thresholds": [{"bond dissociation energy at 0 K": "Co(CO)2(NO)(N2) → Co(CO)2(NO) + N2", "eV": {"ωB97M-V": 0.45, "PBE0-D3(BJ)": 0.57, "r²SCAN-D4": 0.83, "B2GP-PLYP-D3(BJ)": 0.68}, "agreement": "They agree on its sign, and span 0.38 eV (84% of ωB97M-V's).", "of_which_eV": {"zero-point": -0.07, "spin–orbit": 0.0}}, {"dissociative ionisation": "e⁻ + Co(CO)2(NO)(N2) → Co(CO)2(NO)⁺ + N2 + 2 e⁻", "eV": {"ωB97M-V": 7.72, "PBE0-D3(BJ)": 8.14, "r²SCAN-D4": 8.93, "B2GP-PLYP-D3(BJ)": 7.98}, "agreement": "They agree on its sign, and span 1.21 eV (16% of ωB97M-V's).", "of_which_eV": {"zero-point": -0.08, "spin–orbit": 0.0}, "dissociation_energy_of_Co(CO)2(NO)(N2)⁺_into_these_in_ωB97M-V_eV": 0.44}, {"dissociative ionisation": "e⁻ + Co(CO)2(NO)(N2) → Co(CO)2(NO) + N2⁺ + 2 e⁻", "eV": {"ωB97M-V": 16.41, "PBE0-D3(BJ)": 16.3, "r²SCAN-D4": 16.39, "B2GP-PLYP-D3(BJ)": 16.25}, "agreement": "They agree on its sign, and span 0.16 eV (1% of ωB97M-V's).", "of_which_eV": {"zero-point": -0.08, "spin–orbit": 0.0}, "dissociation_energy_of_Co(CO)2(NO)(N2)⁺_into_these_in_ωB97M-V_eV": 9.13}, {"dissociative attachment": "e⁻ + Co(CO)2(NO)(N2) → Co(CO)2(NO)⁻ + N2", "eV": {"ωB97M-V": -1.1, "PBE0-D3(BJ)": -1.19, "r²SCAN-D4": -1.22, "B2GP-PLYP-D3(BJ)": -0.99}, "agreement": "They agree on its sign, and span 0.23 eV (21% of ωB97M-V's).", "of_which_eV": {"zero-point": -0.08, "spin–orbit": 0.0}, "dissociation_energy_of_Co(CO)2(NO)(N2)⁻_into_these_in_ωB97M-V_eV": 0.07}, {"ion pair": "e⁻ + Co(CO)2(NO)(N2) → Co(CO)2(NO)⁻ + N2⁺ + e⁻", "eV": {"ωB97M-V": 14.85, "PBE0-D3(BJ)": 14.54, "r²SCAN-D4": 14.34, "B2GP-PLYP-D3(BJ)": 14.58}, "agreement": "They agree on its sign, and span 0.51 eV (3% of ωB97M-V's).", "of_which_eV": {"zero-point": -0.09, "spin–orbit": 0.0}}]}], "notes": ["In ωB97M-V the lowest dissociative ionisation here is e⁻ + Co(CO)2(NO)(N2) → Co(CO)2(NO)⁺ + N2 + 2 e⁻, at 7.72 eV. It's the lowest in the other methods too.", "In ωB97M-V the lowest dissociative attachment here is e⁻ + Co(CO)2(NO)(N2) → Co(CO)2(NO)⁻ + N2, at -1.10 eV. Another is lower in B2GP-PLYP-D3(BJ)."]}, "structures": [{"species": "Co(CO)2(NO)(N2)", "spin": "singlet", "⟨S²⟩_in_ωB97M-V": 1.02, "in_ωB97X-D3(BJ)": {"parts": [{"part": "Co", "count": 1, "Hirshfeld_charge_e": 0.03, "Hirshfeld_spin": 1.22}, {"part": "CO", "count": 2, "distances_Å": {"Co–C": 1.848}, "Hirshfeld_charge_e": 0.01, "Hirshfeld_spin": -0.04}, {"part": "NO", "count": 1, "distances_Å": {"Co–N": 1.702}, "Hirshfeld_charge_e": -0.14, "Hirshfeld_spin": -1.13}, {"part": "N2", "count": 1, "distances_Å": {"Co–N": 1.996}, "Hirshfeld_charge_e": 0.09, "Hirshfeld_spin": -0.01}], "angles_degrees": {"C–Co–C": [103], "C–Co–N": [101, 117], "N–Co–N": [115]}, "zero_point_energy_eV": 0.849, "atoms_Å": "Co 0.000 0.000 0.000; C 1.738 -0.020 -0.630; O 2.806 0.056 -1.002; C -0.997 0.224 -1.540; O -1.603 0.453 -2.470; N -0.343 1.041 1.302; O -0.560 1.808 2.154; N -0.297 -1.939 0.371; N -0.481 -2.981 0.643"}}, {"species": "Co(CO)2(NO)(N2)⁺", "spin": "doublet", "⟨S²⟩_in_ωB97M-V": 1.52, "starts_relaxed": {"by the learned potential": 22, "by DFT": 3}, "in_ωB97X-D3(BJ)": {"parts": [{"part": "Co", "count": 1, "Hirshfeld_charge_e": 0.24, "Hirshfeld_spin": 1.75}, {"part": "CO", "count": 1, "distances_Å": {"Co–C": 1.984}, "Hirshfeld_charge_e": 0.18, "Hirshfeld_spin": 0.01}, {"part": "CO", "count": 1, "distances_Å": {"Co–C": 1.956}, "Hirshfeld_charge_e": 0.18, "Hirshfeld_spin": 0.01}, {"part": "NO", "count": 1, "distances_Å": {"Co–N": 1.83}, "Hirshfeld_charge_e": 0.2, "Hirshfeld_spin": -0.8}, {"part": "N2", "count": 1, "distances_Å": {"Co–N": 2.088}, "Hirshfeld_charge_e": 0.2, "Hirshfeld_spin": 0.03}], "angles_degrees": {"C–Co–C": [99], "C–Co–N": [100, 102, 113], "N–Co–N": [136]}, "zero_point_energy_eV": 0.809, "atoms_Å": "Co 0.000 0.000 0.000; C -1.245 1.536 -0.166; O -1.969 2.385 -0.249; C -1.288 -1.406 0.436; O -2.046 -2.205 0.635; N 0.618 -0.110 -1.719; O 0.603 -0.378 -2.818; N 0.826 0.409 1.874; N 1.283 0.627 2.838"}}, {"species": "Co(CO)2(NO)(N2)⁻", "spin": "doublet", "⟨S²⟩_in_ωB97M-V": 1.38, "starts_relaxed": {"by the learned potential": 22, "by DFT": 4}, "in_ωB97X-D3(BJ)": {"parts": [{"part": "Co", "count": 1, "Hirshfeld_charge_e": -0.13, "Hirshfeld_spin": -0.75}, {"part": "CO", "count": 2, "distances_Å": {"Co–C": 1.755}, "Hirshfeld_charge_e": -0.24, "Hirshfeld_spin": 0.23}, {"part": "NO", "count": 1, "distances_Å": {"Co–N": 1.709}, "Hirshfeld_charge_e": -0.37, "Hirshfeld_spin": 1.29}, {"part": "N2", "count": 1, "distances_Å": {"Co–N": 4.002}, "Hirshfeld_charge_e": -0.01, "Hirshfeld_spin": 0.01}], "angles_degrees": {"C–Co–C": [101], "C–Co–N": [69, 128, 132, 168], "N–Co–N": [59]}, "zero_point_energy_eV": 0.787, "atoms_Å": "Co 0.000 0.000 0.000; C 1.369 -0.954 -0.543; O 2.276 -1.578 -0.913; C -0.173 1.112 -1.352; O -0.260 1.830 -2.260; N -0.876 -0.164 1.458; O -1.462 -0.316 2.494; N 1.217 -2.556 2.829; N 0.529 -3.209 2.293"}}], "notes_on_the_results": {"doubts": ["ωB97M-V lies 0.33 eV outside the other functionals' range for e⁻ + Co(CO)2(NO)(N2) → Co(CO)(NO)(N2)⁺ + CO + 2 e⁻ (and over 0.3 eV for 1 more threshold), so the main value is unsure. In smaller compounds of transition metals where it did so, CCSD(T) usually lay towards the others.", "The double hybrid lies 3.48 eV outside the other functionals' range for e⁻ + Co(CO)2(NO)(N2) → Co(CO)2(N2)⁻ + NO (and over 0.6 eV for 2 more thresholds). Either side may be wrong, as where one determinant describes a species badly.", "In ωB97M-V, Co(CO)2(NO)(N2) is a mixture of spins (⟨S²⟩ is 1.02, against 0.00 for a pure singlet), and no energy is corrected for that.", "In ωB97M-V, Co(CO)2(NO)(N2)⁺ is a mixture of spins (⟨S²⟩ is 1.52, against 0.75 for a pure doublet), and no energy is corrected for that.", "In ωB97M-V, Co(CO)2(NO)(N2)⁻ is a mixture of spins (⟨S²⟩ is 1.38, against 0.75 for a pure doublet), and no energy is corrected for that.", "In ωB97M-V, Co(CO)(NO)(N2) is a mixture of spins (⟨S²⟩ is 1.26, against 0.00 for a pure singlet), and no energy is corrected for that.", "In ωB97M-V, Co(CO)(NO)(N2)⁺ is a mixture of spins (⟨S²⟩ is 1.49, against 0.75 for a pure doublet), and no energy is corrected for that.", "In ωB97M-V, Co(CO)(NO)(N2)⁻ is a mixture of spins (⟨S²⟩ is 1.56, against 0.75 for a pure doublet), and no energy is corrected for that.", "In the reference determinant of B2GP-PLYP-D3(BJ), Co(CO)2(N2) is a mixture of spins (⟨S²⟩ is 1.50, against 0.75 for a pure doublet), which makes B2GP-PLYP-D3(BJ) less sure.", "In ωB97M-V, Co(CO)2(NO) is a mixture of spins (⟨S²⟩ is 1.17, against 0.00 for a pure singlet), and no energy is corrected for that.", "In ωB97M-V, Co(CO)2(NO)⁺ is a mixture of spins (⟨S²⟩ is 1.47, against 0.75 for a pure doublet), and no energy is corrected for that.", "In ωB97M-V, Co(CO)2(NO)⁻ is a mixture of spins (⟨S²⟩ is 1.39, against 0.75 for a pure doublet), and no energy is corrected for that.", "In ωB97M-V, Co(CO)2(NO)(N2)⁺ at the neutral's structure is a mixture of spins (⟨S²⟩ is 1.40, against 0.75 for a pure doublet), and no energy is corrected for that.", "In ωB97M-V, Co(CO)2(NO)(N2)⁻ at the neutral's structure is a mixture of spins (⟨S²⟩ is 0.98, against 0.75 for a pure doublet), and no energy is corrected for that.", "In ωB97M-V, Co(CO)2(NO)(N2) at the anion's structure is a mixture of spins (⟨S²⟩ is 1.43, against 0.00 for a pure singlet), and no energy is corrected for that.", "In r²SCAN-D4, Co(CO)2(NO)(N2) at the anion's structure slid away from the electronic state that it started in."]}, "run_times": ["ωB97X-D3(BJ) relaxations of a neutral species, with its vibrations, and its single points in four functionals and with spin–orbit coupling, and its ions at that structure, its Hartree–Fock orbitals and its dipole in small fields, in PySCF, 4 runs (7 to 9 atoms): 1,044 to 2,056 s each on 8 vCPUs (AMD EPYC).", "search over the ions' shapes, conformers and spins, with the learned potential OrbMol-v2, 4 runs (7 to 9 atoms): 20 to 40 s each on 4 vCPUs (AMD EPYC).", "ωB97X-D3(BJ) relaxations of a cation, with its vibrations, and its single points in four functionals and with spin–orbit coupling, in PySCF, 4 runs (7 to 9 atoms): 1,076 to 2,233 s each on 8 vCPUs (AMD EPYC).", "ωB97X-D3(BJ) relaxations of an anion, with its vibrations, and its single points in four functionals and with spin–orbit coupling, in PySCF, 4 runs (7 to 9 atoms): 1,281 to 2,816 s each on 8 vCPUs (AMD EPYC, Intel Xeon).", "ωB97X-D3(BJ) relaxations of an anion, with a single point in ωB97M-V, in PySCF (9 atoms): 304 s on 4 vCPUs (AMD EPYC).", "ωB97X-D3(BJ) relaxations of a neutral species, with its vibrations, and its single points in four functionals and with spin–orbit coupling, and its ions at that structure, its Hartree–Fock orbitals and its dipole in small fields, in PySCF, 3 runs (2 atoms): 21 to 32 s each on 4 vCPUs (AMD EPYC).", "ωB97X-D3(BJ) relaxations of a cation, with its vibrations, and its single points in four functionals and with spin–orbit coupling, in PySCF, 3 runs (2 atoms): 20 to 27 s each on 4 vCPUs (AMD EPYC).", "ωB97X-D3(BJ) relaxations of an anion, in PySCF, 2 runs (2 atoms): 14 s each on 4 vCPUs (AMD EPYC).", "search over shapes, conformers and spins, with the learned potential OrbMol-v2 (7 atoms): 19 s on 4 vCPUs (AMD EPYC).", "ωB97X-D3(BJ) relaxations of an anion, with its vibrations, and its single points in four functionals and with spin–orbit coupling, in PySCF (2 atoms): 55 s on 4 vCPUs (AMD EPYC).", "a repeat of two charges' ωB97M-V single points, for the orbital between them, in PySCF, 3 runs (9 atoms): 254 to 290 s each on 8 vCPUs (AMD EPYC)."]}